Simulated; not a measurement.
{"formula": "CaNi3ZnAl", "space_group": "P2/m", "property": "Bader charges", "method": {"name": "r²SCAN, with Bader's analysis of the density", "program": "our DFT code", "known_error": "In our tests on over 100 crystals, our DFT code's and VASP's mean charges of an element differed by 0.01 e in the median, and by about 0.3 e at most, in perchlorates, where our DFT code's match a calculation with all the electrons."}, "notes": ["Sites are numbered by element in the order of the structure's list, and are given only where an element's atoms differ by 0.05 e or more.", "A Bader charge is not an oxidation state: in a salt it's usually smaller, and in an alloy it also counts how the atoms share the space.", "Our own script averages the atoms' charges, and gives any maximum of the density on a bond between two like atoms of a non-metal or metalloid to those atoms.", "Electrons between the atoms, as in an electride, count as an atom's unless the density has a maximum there."], "structure": {"cell": {"a": 4.957, "b": 3.952, "c": 5.109, "beta": 117.89}, "sites": [["Ca", "1a", 0, 0, 0], ["Ni", "1h", 0.5, 0.5, 0.5], ["Ni", "2m", 0.3258, 0, 0.6492], ["Zn", "1e", 0.5, 0.5, 0], ["Al", "1f", 0, 0.5, 0.5]], "relaxed_in": "r²SCAN", "starting_structure": "a calculated one, made by putting other elements into a structure from the Materials Project or the Crystallography Open Database and relaxing it with the learned potential PET-OMat"}, "values": {"mean_charges_e": {"Ca": 1.36, "Ni": -0.86, "Zn": -0.29, "Al": 1.51}, "charges_of_unlike_sites_e": {"Ni1": -0.78, "Ni2": -0.9}, "mean_basin_volumes_Å3": {"Ca": 12.9, "Ni": 16.7, "Zn": 16.6, "Al": 9.0}}, "ground_state": {"method": "r²SCAN", "program": "our DFT code", "energy_above_hull_meV_per_atom": 43, "magnetic_order": "none"}, "run_times": {"this_property": ["Our DFT code, r²SCAN single point with Bader charges (6 atoms, 1,008 k-points): 42 s on 4 vCPUs (AMD EPYC)."]}}